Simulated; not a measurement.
{"formula": "K3NaO(NO2)2", "space_group": "Immm", "property": "band gap", "method": {"name": "HSE06, without phonons or spin–orbit coupling, but for the values that name the coupling", "program": "dft", "known_error": "In our tests on 150 semiconductors to which it gave 1 to 4 eV, HSE06 missed the measured gap by 0.3 eV on average, and was up to about 1 eV too narrow in ionic ones."}, "notes": ["HSE06's band edges were sought on its k-mesh, at points where the ground state's bands lie at or near their edges, and where its own levels pointed to a narrower gap. So a place that symmetry doesn't fix is usually taken from those bands, and is only rough.", "Coordinates of k are in the reciprocal axes of the conventional cell."], "values": {"band_gap_eV": 1.99, "gap_type": "direct", "valence_top_at": "near k = (0.45, 0, 0.95)", "conduction_bottom_at": "near k = (0.45, 0, 0.95)", "least_direct_gap_eV": 1.99, "band_gap_with_spin_orbit_eV": 1.99}, "structure": {"cell": {"a": 4.456, "b": 5.493, "c": 16.077}, "sites": [["K", "2a", 0, 0, 0], ["K", "4j", 0.5, 0, 0.3366], ["Na", "2c", 0.5, 0.5, 0], ["N", "4j", 0.5, 0, 0.1231], ["O", "2d", 0.5, 0, 0.5], ["O", "8l", 0, 0.3064, 0.3354]], "relaxed_in": "r²SCAN", "starting_structure": "a calculated one, made by putting other elements into a structure from the Materials Project or the Crystallography Open Database and relaxing it with the learned potential PET-OMat"}, "ground_state": {"method": "r²SCAN", "program": "dft", "energy_above_hull_meV_per_atom": 55, "band_gap_eV": 0.67, "magnetic_order": "none"}, "notes_on_the_results": {"notes": ["The valence bands are as high at the zone-boundary point k = (0.5, 0, 0.5), to within 0.01 eV.", "Spin–orbit coupling doesn't change the gap in r²SCAN on this structure, and so is taken not to change HSE06's."]}, "run_times": {"this_property": ["HSE06 single point with band energies (11 atoms, 72 k-points, bands at 3 k-points): 13 s on 16 vCPUs (Intel Xeon).", "r²SCAN+SOC single point with band energies (11 atoms, 72 k-points, with a search for the band edges over many further k-points): 9 s on 16 vCPUs (Intel Xeon).", "Together these used 5.9 vCPU-minutes.", "Of these, the runs added for a study of the band edges with spin–orbit coupling (methods run: r²SCAN+SOC) used 2.4 vCPU-minutes.", "A calculation may also rest on runs that weren't added for it."]}}